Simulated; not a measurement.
{"formula": "PdF4", "space_group": "Fdd2", "property": "point defect", "of": {"defect": "interstitial H"}, "method": {"name": "HSE06 supercell at one k-point, with the atoms held where r²SCAN left them after a search in PBEsol, and corrected for its size", "program": "VASP 6.6.1, with our DFT code for the band gap and the permittivities, and pydefect 0.10.1 for the correction", "known_error": "Hydrogen's levels were 0.09 eV from measured ones on average in eight semiconductors."}, "notes": ["Charges from +1 to −1 were calculated, in a supercell of 80 atoms whose images lie 10.8 Å apart. There, at one mean-value k-point, away from Γ, VASP relaxed 14 defect structures with PBEsol, and then, with r²SCAN, the best at each charge that the defect held. A relaxation stops, often at its first step in the second functional, once it is predicted to gain under 4 meV more in the first or 8 meV in the second, and that gain is counted. One that runs out of steps may have up to 50 meV left. The size correction (after Kumagai and Oba) uses a static permittivity of 3.6 to 5.6 by axis.", "Only its likeliest places were calculated, so a lower one may have been missed. Only the nearest neighbours are listed, so longer bonds may be left out.", "In such a compound of Pd, HSE06's gap may be too wide as well as too narrow, and the levels' depths err with it.", "The remaining notes are on the crystal's structure and ground state.", "In our tests on compounds of Rh, Ir, Pd, Pt or Au with oxygen or a halogen, the gap in r²SCAN was typically 30 to 50% narrower than HSE06's, which may itself be too wide."], "caution": "Some of these results are doubtful; see the notes after them.", "structure": {"cell": {"a": 9.16, "b": 9.426, "c": 5.794}, "sites": [["Pd", "8a", 0, 0, 0], ["F", "16b", 0.1132, 0.0895, 0.7807], ["F", "16b", 0.1144, 0.0915, 0.2589]], "relaxed_in": "r²SCAN", "starting_structure": "a measured one from the Crystallography Open Database"}, "values": {"host_band_gap_eV": 2.98, "stable_charges": [1, 0], "transition_levels": [{"charges": "+1/0", "above_valence_band_eV": 1.25, "below_conduction_band_eV": 1.73}]}, "ground_state": {"method": "r²SCAN", "program": "our DFT code", "energy_above_hull_meV_per_atom": 0, "magnetic_order": "none"}, "notes_on_the_results": {"notes": ["VASP then ran HSE06 on two of the defect's structures and on the perfect cell, with the atoms held. Those are the states that were stable in r²SCAN or might become so, and the hybrid hasn't tested any other charge. The valence-band top is the perfect cell's highest level, moved by r²SCAN's step from its k-point to the true top, and the gap of 3.0 eV is HSE06's by our DFT code.", "As the Fermi level rises through the gap, the defect's charge goes from +1 to 0. (+1/0) lies 1.25 eV above the valence-band top and 1.73 eV below the conduction-band bottom. No negative state was found to be stable in the gap.", "Counting from the valence-band top, the study from r²SCAN's energies, in the same gap, has (+1/0) at 1.46 eV.", "At a charge of +1, it has 2 F at 1.16 Å. At a charge of 0, with one unpaired electron and 72% of the atoms' spin on one Pd, it has 1 F at 1.03 Å.", "At a charge of 0, HSE06 leaves a force of 0.8 eV/Å, net of any in the perfect cell, on an atom, so that state might gain up to some tenths of an eV by relaxing."]}, "run_times": {"this_property": ["Our DFT code, r²SCAN single point (10 atoms, 72 k-points): 7 s on 4 vCPUs (AMD EPYC).", "Our DFT code, HSE06 single point with band energies (10 atoms, 5×5×5 k-mesh, bands at 3 k-points): 62 s on 16 vCPUs (AMD EPYC).", "Our DFT code, r²SCAN single point with band energies (10 atoms, 189 k-points, bands at 4 k-points): 12 s on 4 vCPUs (AMD EPYC).", "Our DFT code, r²SCAN DFPT Γ-point phonons, permittivity and Born charges with their ground state (10 atoms, 6×6×6 k-mesh, further k-points of its own for the field's response): 29 s on 16 vCPUs (AMD EPYC).", "pydefect, finite-size charge corrections, 15 runs: 2 to 3 s each on 4 vCPUs (AMD EPYC), summing to 34 s.", "Its runs, timed or not, include those on the perfect crystal, and the semilocal search for the defect's structures."]}}